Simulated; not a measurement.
{"formula": "YAl3C3", "space_group": "P6_3/mmc", "property": "elastic stiffness", "method": {"name": "r²SCAN, from the stresses under strains of about 1% with the atoms relaxed, at 0 K", "program": "dft", "known_error": "In our tests of r²SCAN on semiconductors and insulators without moments, the bulk modulus was typically 6% from the measured one (167 crystals), and the shear modulus 4%, mostly too high (57)."}, "notes": ["The constants are the independent ones, in Voigt's notation, with x along a and y in the plane of a and b.", "The first three moduli are a polycrystal's, as Hill's means of Reuss's and Voigt's bounds, and they give the sound speeds and the Debye temperature. The hydrostatic bulk modulus is a single crystal's, in the limit of zero pressure. The minimum conductivity is Cahill's estimate of what vibrations alone would carry in the same solid fully disordered, at high temperature, and isn't the crystal's.", "An elastically stable crystal can still have unstable vibrations.", "The remaining notes are on the crystal's structure and ground state.", "In an intermetallic compound, boride, carbide or silicide of a transition metal, the gap in r²SCAN can be too wide as well as too narrow."], "values": {"bulk_modulus_GPa": 168, "shear_modulus_GPa": 146, "young_modulus_GPa": 340, "poisson_ratio": 0.16, "elastically_stable": true, "elastic_constants_GPa": {"C11": 365, "C12": 83.6, "C13": 68.5, "C33": 338, "C44": 155}, "density_g_per_cm3": 3.91, "hydrostatic_bulk_modulus_GPa": 167, "bulk_modulus_bounds_GPa": [167, 168], "shear_modulus_bounds_GPa": [146, 147], "universal_anisotropy_index": 0.02, "bulk_over_shear_modulus": 1.14, "young_moduli_along_x_y_z_GPa": [338, 338, 317], "linear_compressibilities_along_x_y_z_per_TPa": [1.89, 1.89, 2.19], "longitudinal_sound_speed_km_per_s": 9.64, "transverse_sound_speed_km_per_s": 6.12, "mean_sound_speed_km_per_s": 6.73, "debye_temperature_K": 863, "minimum_lattice_thermal_conductivity_W_per_m_K": 2.3}, "structure": {"cell": {"a": 3.421, "c": 17.275}, "sites": [["Y", "2a", 0, 0, 0], ["Al", "2c", "1/3", "2/3", 0.25], ["Al", "4f", "1/3", "2/3", 0.6342], ["C", "2d", "1/3", "2/3", 0.75], ["C", "4f", "1/3", "2/3", 0.0935]], "relaxed_in": "r²SCAN", "starting_structure": "a calculated one from the Materials Project"}, "ground_state": {"method": "r²SCAN", "program": "dft", "energy_above_hull_meV_per_atom": 0, "magnetic_order": "none"}, "run_times": {"this_property": ["r²SCAN relaxation in a fixed cell for the elastic constants, 4 runs (14 atoms, 1,156 k-points): from 17 s (3 steps) to 2.0 min (6 steps) on 16 vCPUs, summing to 3.7 min."]}}